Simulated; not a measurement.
{"formula": "BaSb2F8", "space_group": "C2/m", "property": "surface energy and band edges", "of": {"face": "(1 1 -1)", "termination": "F, with 2 F at 1.40 Å beneath it as cut"}, "method": {"name": "r²SCAN+rVV10 on a slab", "program": "dft"}, "notes": ["The cut isn't flat, but goes round some atoms.", "The cut breaks 8.5 Ba–F (3.01 Å) and 4.3 Sb–F (2.12 Å) bonds per nm², for the two new faces together.", "The slab is bare and stoichiometric. A learned potential (PET-OMat) chose its cut and starting positions, from which r²SCAN+rVV10 relaxed it, with its middle held.", "The values leave out spin–orbit coupling.", "The remaining notes are on the crystal's structure and ground state.", "The gap of a halide in r²SCAN+rVV10 is typically 25 to 35% too narrow, by our tests."], "caution": "Some of these results are doubtful; see the notes after them.", "values": {"surface_energy_J_per_m2": null, "ionisation_energy_eV": null, "electron_affinity_eV": null}, "structure": {"cell": {"a": 11.648, "b": 6.778, "c": 4.366, "beta": 100.46}, "sites": [["Ba", "2a", 0, 0, 0], ["Sb", "4i", 0.3399, 0, 0.518], ["F", "4i", 0.2313, 0, 1.1137], ["F", "4i", 0.4524, 0, 0.2225], ["F", "8j", 0.1234, 0.1975, 0.5347]], "relaxed_in": "r²SCAN+rVV10", "starting_structure": "a calculated one from the Alexandria database", "slab": {"atoms": 33, "thickness_A": 10.9, "surface_cell": {"a": 6.74, "b": 7.43, "gamma": 110.8}}}, "ground_state": {"method": "r²SCAN+rVV10", "program": "dft", "energy_above_hull_meV_per_atom": 43, "magnetic_order": "none"}, "notes_on_the_results": {"notes": ["More than 3.5 Å below the face, neighbouring atoms move 0.8 Å against each other as the slab relaxes, so it may no longer be a piece of this crystal. So its figures are unreliable, and none is given as a value.", "The remaining notes are on the crystal's structure and ground state.", "The crystal's relaxation moved far from the starting structure.", "The crystal's strongest bonds, judged by their lengths, formed layers before its relaxation, and now form a three-dimensional network."], "on_the_method": {"known_error": "None applies, since it gives no value."}}, "run_times": {"this_property": ["The learned potential PET-OMat, first guess at the structure, which DFT may not use (11 atoms): 6 s on 4 vCPUs (AMD EPYC).", "The learned potential PET-OMat, screening and relaxations of candidate slabs, 3 runs (at most 128 atoms): from 2.1 min (1 face) to 9.8 min (15 faces) on 16 vCPUs (AMD EPYC), summing to 15 min.", "r²SCAN+rVV10 relaxation in a fixed cell, 8 runs (cell with vacuum): from 22 s (33 atoms, 12 k-points, 6 steps) to 1.9 min (66 atoms, 6 k-points, 10 steps) on 16 vCPUs (Intel Xeon), summing to 7.7 min.", "r²SCAN+rVV10 single point, 7 runs: from 10 s (22 atoms, 36 k-points) to 53 s (66 atoms, 6 k-points, cell with vacuum) on 16 vCPUs (Intel Xeon), summing to 2.7 min.", "r²SCAN+rVV10 single point, 7 runs: from 8 s (11 atoms, 54 k-points) to 37 s (33 atoms, 4 k-points, cell with vacuum) on 4 vCPUs (Intel Xeon), summing to 2.8 min.", "r²SCAN+rVV10 single point with band energies, 2 runs (cell with vacuum): 38 s (33 atoms, 15 k-points, bands at 26 k-points) and 82 s (55 atoms, 9 k-points, bands at 20 k-points) on 16 vCPUs (Intel Xeon).", "r²SCAN+rVV10 single point with band energies, 2 runs (11 atoms, 36 k-points, bands at 1 k-point): 10 s each on 4 vCPUs (Intel Xeon).", "HSE06 single point with band energies (11 atoms, 36 k-points, bands at 4 k-points): 6 s on 16 vCPUs (AMD EPYC).", "HSE06 single point, 2 runs (cell with vacuum): 23 s (22 atoms, 6 k-points) and 39 s (33 atoms, 4 k-points) on 16 vCPUs (Intel Xeon).", "Together these used 7.9 vCPU-hours.", "These runs were for 6 cuts of its faces together."]}}